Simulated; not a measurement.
{"formula": "CoPO4", "space_group": "Pnma", "property": "electric field gradients and quadrupole couplings", "method": {"name": "r²SCAN+U (U = 2.3 eV on Co)", "program": "dft", "known_error": "In our tests on 74 crystals, none a known magnet or with a U, 83 quadrupole couplings lay typically 10% from the measured ones, but small ones can be far off, and in four salts with nearly degenerate d orbitals Fe's Mössbauer splittings were mostly 1.6 to 3 times too large."}, "notes": ["The gradients are for atoms at rest. Vzz is the tensor's principal value of largest size. A coupling is the size of eQVzz/h, for the isotope's tabulated quadrupole moment Q (Stone, IAEA, INDC(NDS)-0833, 2021). A site's number counts its element's sites in the structure's order.", "The gradients are those of the magnetic state, whose order, uneven filling of the orbitals or slight distortion can give a site a gradient or an asymmetry that the structure's symmetry forbids. Where it makes a site's atoms differ, the largest is given. An NQR line leaves out the hyperfine field of that order, which would split it.", "The remaining notes are on the crystal's structure and ground state.", "In our tests on oxides, the gap in r²SCAN with a U missed measured ones by 0.5 eV on average, and was about as often too wide as too narrow.", "r²SCAN+U can choose the wrong magnetic order, or give one to a crystal that really has none."], "caution": "Some of these results are doubtful; see the notes after them.", "structure": {"cell": {"a": 9.592, "b": 5.817, "c": 4.8}, "sites": [["Co", "4c", 0.2312, 0.25, 0.0509], ["P", "4c", 0.4079, 0.25, 0.6134], ["O", "4c", 0.066, 0.25, 0.8464], ["O", "4c", 0.3782, 0.25, 0.301], ["O", "8d", 0.161, 0.5433, 0.2652]], "relaxed_in": "r²SCAN+U (U = 2.3 eV on Co)", "starting_structure": "a calculated one from the Materials Project"}, "values": {"sites": {"Co": {"Vzz_1e21_V_per_m2": 11.6, "asymmetry": 0.17, "Vzz_axis": "towards a neighbouring O", "isotope": "59Co", "quadrupole_coupling_size_MHz": 118, "highest_NQR_line_MHz": 25.2}, "P": {"Vzz_1e21_V_per_m2": -0.9, "asymmetry": 0.36}, "O1": {"Vzz_1e21_V_per_m2": 9.52, "asymmetry": 0.13, "isotope": "17O", "quadrupole_coupling_size_MHz": 5.89, "highest_NQR_line_MHz": 1.76}, "O2": {"Vzz_1e21_V_per_m2": 9.48, "asymmetry": 0.22, "isotope": "17O", "quadrupole_coupling_size_MHz": 5.87, "highest_NQR_line_MHz": 1.74}, "O3": {"Vzz_1e21_V_per_m2": -8.0, "asymmetry": 0.87, "isotope": "17O", "quadrupole_coupling_size_MHz": 4.95, "highest_NQR_line_MHz": 1.34}}}, "ground_state": {"method": "r²SCAN+U", "program": "dft", "energy_above_hull_meV_per_atom": 53, "magnetic_order": "antiferromagnetic", "kind_of_order_is_decided_in_this_method": false}, "notes_on_the_results": {"notes": ["By Löwdin's projections, Co's d orbitals hold 6.83 electrons, and dxy + dx²−y² − (dxz + dyz)/2 − dz² is +0.70, with z along the axis of Vzz. These counts move charge from anions to cations, so they compare only between sites with like neighbours, and to about 0.03 electron. A positive imbalance makes Vzz more positive, but uneven p orbitals, which aren't counted, often outweigh it.", "Where the asymmetry is near 1, Vzz's sign and axis say little.", "The remaining notes are on the crystal's structure and ground state.", "Another structure of this formula, one from the Materials Project in space group Cmcm, lies 38 meV per atom below the crystal.", "The electrons with a U may settle in several states, and this is the lowest that a search found in this cell."]}, "run_times": {"this_property": ["r²SCAN+U single point with electric field gradients (24 atoms, 144 k-points, spin-polarised): 48 s on 16 vCPUs (AMD EPYC).", "r²SCAN+U single point (24 atoms, 144 k-points, spin-polarised): 39 s on 16 vCPUs (AMD EPYC).", "Together these used 23 vCPU-minutes."]}}